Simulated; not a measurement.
{"material": "amorphous Hf₉₃Zr₇ oxide", "family": "amorphous high-κ oxides", "design": {"base": "Hf", "second": "Zr", "second_percent": 7, "third": null, "third_percent": 0, "fourth": null, "fourth_percent": 0, "nitrogen": 0}, "nominal_atomic_percent": {"Hf": 31.0, "O": 66.67, "Zr": 2.33}, "method": "One cell of this glass, which learned potentials quenched from the melt and DFT then relaxed. One cell's values scatter about the glass's. Springs kept the hot anions from pairing. So fast a quench leaves more disorder than a real glass has, and the composition may really crystallise or unmix. VASP then calculated the cells in r²SCAN+rVV10 at one k-point, without spin. A learned potential proposes how the ions follow a strain or a field, and directions in which it slides are pinned. That can leave one cell's modulus a fifth too high. The moduli are Voigt's averages, an upper bound. Neighbours are counted within 1.32 times the cation's usual distance to its three nearest anions, and their means are over the cations. The mean bond length averages each kind of bond's median. The formation energy is from the elements' crystals and molecules, with no correction. The electrons' responses are plain r²SCAN's. The spectrum is of independent electrons on a finer mesh, with the empty bands raised by HSE06's shift. Tauc's line is fitted where α is 30,000 to 200,000 per cm, and no gap is given where it ends well below the cells' lowest transitions. The index is at 633 nm, from ε∞ in a finite field, with that spectrum's dispersion.", "check_against_measurements": {"summary": "Against measurements on dense films and bulk glasses of oxides and oxynitrides, this method's mean error, and its root-mean-square error in a change, were: density 1% low and 5% (45 cases); Young's modulus 18% low and 21% (29 cases); index 1% high and 3% (34 cases); dielectric constant κ 3% low and 37% (76 cases); Tauc gap 13% low and 23% (31 cases, and 1 with no value). Over amorphous materials of all sorts, they were 1% high and 2% for 50 bond lengths, and 1% high and 13% for 53 coordination numbers. No formation energy or thermal conductivity was compared.", "properties": {"density": {"bar": "met", "least_change_taken_as_resolved": "12%"}, "Young's modulus": {"bar": "missed, with an error in a change of 21% (23% among films), against a bar of 11% and 64% for predicting no change", "least_change_taken_as_resolved": "26%"}, "refractive index": {"bar": "missed, with an error in a change of 4.1% among films, against a bar of 3.5% and 19% for predicting no change", "least_change_taken_as_resolved": "7%"}, "dielectric constant κ": {"bar": "missed, with an error in a change of 37% (45% among films), against a bar of 15% and 90% for predicting no change", "least_change_taken_as_resolved": "57%"}, "Tauc gap": {"bar": "missed, with an error in a change of 23%, against a bar of 9% and 39% for predicting no change", "least_change_taken_as_resolved": "26%"}, "mean bond length": {"bar": "missed, with an error in a change of 2.7% among films, against a bar of 2% and 22% for predicting no change", "least_change_taken_as_resolved": "4%"}, "mean coordination number": {"bar": "missed, with an error in a change of 13% (15% among films), against a bar of 10% and 69% for predicting no change", "least_change_taken_as_resolved": "17%"}}}, "atoms_in_the_cell": {"Hf": 31, "O": 66, "Zr": 2}, "density_g_per_cm3": 9.26, "youngs_modulus_gpa": 155.745, "mean_coordination": 6.545, "mean_bond_length_angstrom": 2.1, "formation_energy_ev_per_atom": -3.744, "static_dielectric_constant": 19.374, "refractive_index": 2.097, "tauc_gap_ev": 5.552, "bulk_modulus_gpa": 126.822, "shear_modulus_gpa": 60.118, "electronic_dielectric_constant": 4.273, "hse06_gap_between_levels_at_gamma_ev": 5.238, "failures": [], "structure_from_the_learned_potential": {"cubic_cell_side_angstrom": 10.692, "positions_angstrom": {"Hf": [[2.571, 3.065, 2.011], [8.345, 9.942, 3.006], [7.226, 3.276, 0.523], [3.346, 9.027, 2.013], [5.821, 0.406, 8.984], [9.202, 5.455, 5.481], [3.624, 1.779, 6.902], [4.253, 5.68, 6.296], [2.673, 4.298, 9.42], [10.354, 2.441, 1.46], [9.057, 7.971, 9.184], [9.257, 10.423, 6.003], [1.185, 6.529, 7.058], [6.47, 7.045, 4.154], [4.928, 3.455, 4.165], [10.567, 2.569, 6.305], [6.908, 2.848, 6.91], [6.387, 8.517, 0.549], [6.794, 8.347, 7.067], [1.879, 0.758, 4.309], [9.464, 1.025, 9.136], [6.059, 5.641, 8.993], [3.535, 8.756, 6.912], [4.59, 5.747, 1.111], [0.426, 8.042, 3.539], [9.614, 4.695, 8.746], [0.376, 9.444, 0.433], [0.738, 5.989, 0.753], [8.44, 5.992, 1.729], [5.606, 0.774, 1.771], [8.087, 2.558, 3.753]], "O": [[4.488, 10.311, 3.167], [8.67, 3.684, 2.056], [1.22, 1.556, 2.508], [8.402, 1.649, 5.772], [6.731, 9.278, 9.349], [3.314, 10.575, 5.817], [7.568, 6.909, 5.813], [9.951, 6.611, 7.892], [1.815, 2.928, 0.098], [10.691, 0.833, 4.924], [2.817, 5.423, 7.736], [4.013, 4.371, 2.529], [8.442, 4.28, 7.007], [9.481, 9.824, 9.892], [10.215, 2.829, 8.39], [5.785, 4.732, 7.267], [2.321, 9.905, 0.475], [3.713, 0.207, 8.654], [4.741, 7.519, 2.159], [8.134, 7.462, 0.273], [7.47, 6.92, 8.441], [5.351, 1.705, 5.59], [0.771, 4.139, 1.973], [5.287, 7.028, 10.343], [1.859, 8.332, 7.817], [7.258, 10.26, 1.32], [6.2, 1.614, 10.64], [9.525, 5.222, 0.13], [9.205, 1.192, 2.642], [0.147, 6.787, 5.193], [3.75, 1.628, 1.015], [7.494, 4.242, 9.419], [5.148, 5.573, 4.451], [4.821, 9.852, 0.636], [2.845, 7.161, 5.798], [1.732, 7.689, 1.823], [6.584, 5.191, 1.218], [10.245, 6.592, 2.38], [0.446, 0.84, 10.558], [3.83, 3.747, 5.846], [5.549, 10.021, 7.111], [8.693, 9.071, 7.44], [7.363, 8.049, 2.622], [5.322, 2.194, 8.027], [3.396, 2.125, 3.696], [0.14, 7.654, 10.291], [0.258, 4.626, 6.669], [8.067, 5.729, 3.73], [1.809, 2.097, 5.969], [6.844, 0.681, 3.563], [5.262, 8.331, 5.245], [10.094, 9.301, 2.098], [10.411, 0.594, 7.423], [6.817, 3.577, 4.955], [2.683, 5.498, 0.504], [9.737, 9.158, 4.49], [0.861, 5.194, 9.414], [2.642, 2.506, 8.522], [7.633, 1.211, 8.246], [9.671, 3.611, 4.64], [7.431, 9.664, 5.188], [4.946, 7.286, 7.593], [8.936, 2.292, 10.674], [1.942, 9.495, 3.599], [4.669, 4.475, 10.055], [6.234, 2.728, 2.397]], "Zr": [[5.53, 10.471, 4.958], [2.54, 1.07, 10.17]]}}, "structure_relaxed_by_dft": {"cubic_cell_side_angstrom": 10.669, "positions_angstrom": {"Hf": [[2.561, 3.052, 2.013], [8.335, 9.928, 3.016], [7.196, 3.27, 0.502], [3.343, 9.003, 1.996], [5.795, 0.386, 8.966], [9.184, 5.451, 5.472], [3.607, 1.797, 6.861], [4.24, 5.687, 6.27], [2.668, 4.286, 9.403], [10.331, 2.46, 1.439], [9.03, 7.957, 9.167], [9.239, 10.401, 5.996], [1.186, 6.503, 7.057], [6.463, 7.026, 4.132], [4.925, 3.454, 4.144], [10.532, 2.566, 6.287], [6.883, 2.842, 6.907], [6.379, 8.495, 0.564], [6.786, 8.32, 7.047], [1.871, 0.753, 4.291], [9.439, 1.026, 9.112], [6.025, 5.642, 8.964], [3.523, 8.769, 6.966], [4.578, 5.741, 1.11], [0.438, 8.014, 3.534], [9.579, 4.685, 8.726], [0.359, 9.433, 0.433], [0.743, 5.985, 0.739], [8.428, 5.973, 1.728], [5.588, 0.778, 1.775], [8.076, 2.562, 3.744]], "O": [[4.474, 10.279, 3.16], [8.648, 3.69, 2.041], [1.203, 1.561, 2.506], [8.397, 1.657, 5.762], [6.734, 9.254, 9.339], [3.305, 10.552, 5.802], [7.567, 6.892, 5.799], [9.921, 6.598, 7.867], [1.785, 2.919, 0.099], [10.666, 0.817, 4.91], [2.82, 5.394, 7.716], [4.012, 4.355, 2.511], [8.433, 4.259, 6.979], [9.446, 9.809, 9.88], [10.194, 2.822, 8.369], [5.771, 4.727, 7.233], [2.309, 9.886, 0.478], [3.69, 0.154, 8.618], [4.77, 7.513, 2.16], [8.109, 7.434, 0.269], [7.457, 6.894, 8.422], [5.348, 1.701, 5.592], [0.773, 4.146, 1.961], [5.259, 7.025, 10.317], [1.846, 8.304, 7.854], [7.234, 10.235, 1.338], [6.188, 1.598, 10.617], [9.496, 5.205, 0.118], [9.176, 1.194, 2.623], [0.158, 6.759, 5.184], [3.736, 1.631, 1.009], [7.463, 4.226, 9.373], [5.134, 5.562, 4.43], [4.81, 9.838, 0.621], [2.838, 7.179, 5.811], [1.747, 7.649, 1.821], [6.566, 5.186, 1.202], [10.223, 6.58, 2.371], [0.436, 0.841, 10.534], [3.826, 3.742, 5.829], [5.551, 9.998, 7.1], [8.672, 9.061, 7.431], [7.381, 8.021, 2.611], [5.297, 2.182, 8.022], [3.398, 2.113, 3.694], [0.13, 7.642, 10.275], [0.258, 4.618, 6.667], [8.034, 5.694, 3.726], [1.801, 2.109, 5.934], [6.82, 0.691, 3.567], [5.279, 8.296, 5.251], [10.067, 9.264, 2.101], [10.406, 0.592, 7.41], [6.802, 3.562, 4.946], [2.681, 5.493, 0.489], [9.727, 9.119, 4.494], [0.861, 5.193, 9.383], [2.65, 2.49, 8.509], [7.612, 1.195, 8.22], [9.661, 3.605, 4.623], [7.425, 9.648, 5.171], [4.935, 7.266, 7.592], [8.907, 2.296, 10.638], [1.937, 9.475, 3.574], [4.668, 4.453, 10.043], [6.22, 2.728, 2.388]], "Zr": [[5.51, 10.445, 4.954], [2.523, 1.065, 10.137]]}}, "run_times": ["melt and quench on the learned potential PET-MAD-S 1.6, 6 runs (99 to 102 atoms): 4,427 to 6,131 s each on 4 vCPUs (AMD EPYC).", "r²SCAN+rVV10 relaxation in VASP, 6 runs (99 to 102 atoms): 251 to 1,139 s each on 16 vCPUs (AMD EPYC, Intel Xeon).", "r²SCAN response to a field in VASP, 4 runs (99 to 102 atoms): 1,539 to 1,996 s each on 16 vCPUs (AMD EPYC, Intel Xeon).", "r²SCAN+rVV10 force constants in VASP, 4 runs (99 to 102 atoms): 534 to 603 s each on 16 vCPUs (AMD EPYC, Intel Xeon).", "r²SCAN+rVV10 elastic constants in VASP, 6 runs (99 to 102 atoms): 820 to 1,295 s each on 16 vCPUs (AMD EPYC, Intel Xeon).", "HSE06 levels in VASP, 4 runs (99 to 102 atoms): 173 to 233 s each on 16 vCPUs (AMD EPYC, Intel Xeon).", "r²SCAN optical spectrum in VASP, 4 runs (99 to 102 atoms): 512 to 530 s each on 16 vCPUs (AMD EPYC, Intel Xeon)."]}